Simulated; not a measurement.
{"formula": "AgCoPdO4", "space_group": "Imma", "property": "infrared spectrum", "method": {"name": "r²SCAN+U (U = 2.3 eV on Co), from the harmonic vibrations at Γ and the Born charges", "program": "dft", "known_error": "In our tests of r²SCAN on 200 measured infrared and Raman lines of 41 crystals, half of the frequencies were within 1.6% and nine in ten within 7%, soft ones worst, but no intensity was compared with a measurement."}, "notes": ["By symmetry, the optical modes are 5Ag + 2B1g + 4B2g + 4B3g, seen in Raman spectra alone; 8B1u + 6B2u + 6B3u, seen in infrared spectra alone; and 4Au, seen in neither.", "Only a few kinds of bond are examined in naming a mode's motion, so it may also stretch others.", "The lines are at their harmonic, transverse frequencies. Stability away from Γ wasn't calculated. Intensities are areas, averaged over directions and for a mole of the formula as it's written. A relative one has the largest as 100, and is null where symmetry forbids the line. Brackets give the direction of the field that is absorbed. Only the main shares of the kinetic energy are given.", "The remaining notes are on the crystal's structure and ground state.", "r²SCAN+U puts Cu's and Ag's filled d levels too high, so such a compound's gap is typically 0.8 to 1.5 eV too narrow, and can close."], "caution": "Some of these results are doubtful; see the notes after them.", "values": {"infrared_active_lines": 20, "strongest_line_cm-1": 534, "its_intensity_km_per_mol": 834, "total_intensity_km_per_mol": 3612, "highest_polar_longitudinal_frequency_cm-1": 649, "lines": [{"frequency_cm-1": 90, "symmetry": "B2g", "relative_intensity": null, "raman_active": true, "kinetic_energy": "Ag 99%"}, {"frequency_cm-1": 104, "symmetry": "Ag", "relative_intensity": null, "raman_active": true, "kinetic_energy": "Ag 99%"}, {"frequency_cm-1": 117, "symmetry": "B3u (∥ a)", "relative_intensity": 1, "raman_active": false, "kinetic_energy": "Ag 66%"}, {"frequency_cm-1": 120, "symmetry": "B3g", "relative_intensity": null, "raman_active": true, "kinetic_energy": "Ag 97%"}, {"frequency_cm-1": 124, "symmetry": "B1u (∥ c)", "relative_intensity": 0, "raman_active": false, "kinetic_energy": "Ag 65%, Pd 17%"}, {"frequency_cm-1": 143, "symmetry": "B2u (∥ b)", "relative_intensity": 1, "raman_active": false, "kinetic_energy": "Ag 61%, Pd 29%"}, {"frequency_cm-1": 178, "symmetry": "B2u (∥ b)", "relative_intensity": 0, "raman_active": false, "kinetic_energy": "Pd 67%, O 20%"}, {"frequency_cm-1": 184, "symmetry": "Au", "relative_intensity": null, "raman_active": false, "kinetic_energy": "Pd 65%, O 20%"}, {"frequency_cm-1": 201, "symmetry": "B3u (∥ a)", "relative_intensity": 0, "raman_active": false, "kinetic_energy": "Co 52%, O 27%, Pd 21%"}, {"frequency_cm-1": 288, "symmetry": "B1u (∥ c)", "relative_intensity": 2, "raman_active": false, "kinetic_energy": "Pd 84%"}, {"frequency_cm-1": 320, "symmetry": "B2u (∥ b)", "relative_intensity": 23, "raman_active": false, "kinetic_energy": "Pd 45%, Co 39%"}, {"frequency_cm-1": 328, "symmetry": "Au", "relative_intensity": null, "raman_active": false, "kinetic_energy": "Co 67%, Pd 26%"}, {"frequency_cm-1": 336, "symmetry": "B1u (∥ c)", "relative_intensity": 7, "raman_active": false, "kinetic_energy": "Co 63%, Pd 28%"}, {"frequency_cm-1": 340, "symmetry": "B3u (∥ a)", "relative_intensity": 4, "raman_active": false, "kinetic_energy": "Co 73%, Pd 16%"}, {"frequency_cm-1": 424, "symmetry": "B2g", "relative_intensity": null, "raman_active": true, "kinetic_energy": "O 100%", "motion": "stretches Co–O and Pd–O"}, {"frequency_cm-1": 425, "symmetry": "B1u (∥ c)", "relative_intensity": 1, "raman_active": false, "kinetic_energy": "Co 75%, Pd 24%"}, {"frequency_cm-1": 438, "symmetry": "B1g", "relative_intensity": null, "raman_active": true, "kinetic_energy": "O 100%", "motion": "stretches Pd–O"}, {"frequency_cm-1": 446, "symmetry": "B3g", "relative_intensity": null, "raman_active": true, "kinetic_energy": "O 100%", "motion": "stretches Pd–O"}, {"frequency_cm-1": 454, "symmetry": "Ag", "relative_intensity": null, "raman_active": true, "kinetic_energy": "O 99%"}, {"frequency_cm-1": 463, "symmetry": "B2g", "relative_intensity": null, "raman_active": true, "kinetic_energy": "O 99%"}, {"frequency_cm-1": 469, "symmetry": "Ag", "relative_intensity": null, "raman_active": true, "kinetic_energy": "O 100%", "motion": "stretches Pd–O"}, {"frequency_cm-1": 474, "symmetry": "B1g", "relative_intensity": null, "raman_active": true, "kinetic_energy": "O 100%", "motion": "stretches Co–O"}, {"frequency_cm-1": 474, "symmetry": "B3g", "relative_intensity": null, "raman_active": true, "kinetic_energy": "O 99%"}, {"frequency_cm-1": 479, "symmetry": "Au", "relative_intensity": null, "raman_active": false, "kinetic_energy": "O 88%", "motion": "stretches Pd–O"}, {"frequency_cm-1": 479, "symmetry": "B3u (∥ a)", "relative_intensity": 9, "raman_active": false, "kinetic_energy": "O 75%, Co 18%", "motion": "stretches Co–O"}, {"frequency_cm-1": 479, "symmetry": "B1u (∥ c)", "relative_intensity": 21, "raman_active": false, "kinetic_energy": "O 89%", "motion": "stretches Co–O"}, {"frequency_cm-1": 491, "symmetry": "B2u (∥ b)", "relative_intensity": 80, "raman_active": false, "kinetic_energy": "O 82%, Pd 18%", "motion": "stretches Pd–O"}, {"frequency_cm-1": 506, "symmetry": "Au", "relative_intensity": null, "raman_active": false, "kinetic_energy": "O 84%", "motion": "stretches Co–O"}, {"frequency_cm-1": 517, "symmetry": "B2u (∥ b)", "relative_intensity": 94, "raman_active": false, "kinetic_energy": "O 76%, Co 18%", "motion": "stretches Pd–O"}, {"frequency_cm-1": 534, "symmetry": "B1u (∥ c)", "relative_intensity": 100, "raman_active": false, "kinetic_energy": "O 84%", "motion": "stretches Pd–O and Co–O"}, {"frequency_cm-1": 540, "symmetry": "B3u (∥ a)", "relative_intensity": 83, "raman_active": false, "kinetic_energy": "O 74%, Co 24%", "motion": "stretches Co–O"}, {"frequency_cm-1": 557, "symmetry": "B2g", "relative_intensity": null, "raman_active": true, "kinetic_energy": "O 100%", "motion": "stretches Co–O"}, {"frequency_cm-1": 559, "symmetry": "Ag", "relative_intensity": null, "raman_active": true, "kinetic_energy": "O 99%", "motion": "stretches Pd–O"}, {"frequency_cm-1": 566, "symmetry": "B3g", "relative_intensity": null, "raman_active": true, "kinetic_energy": "O 98%"}, {"frequency_cm-1": 601, "symmetry": "B3u (∥ a)", "relative_intensity": 0, "raman_active": false, "kinetic_energy": "O 87%", "motion": "stretches Pd–O"}, {"frequency_cm-1": 614, "symmetry": "B1u (∥ c)", "relative_intensity": 0, "raman_active": false, "kinetic_energy": "O 88%", "motion": "stretches Pd–O"}, {"frequency_cm-1": 640, "symmetry": "Ag", "relative_intensity": null, "raman_active": true, "kinetic_energy": "O 100%"}, {"frequency_cm-1": 645, "symmetry": "B2u (∥ b)", "relative_intensity": 6, "raman_active": false, "kinetic_energy": "O 85%", "motion": "stretches Co–O"}, {"frequency_cm-1": 648, "symmetry": "B1u (∥ c)", "relative_intensity": 0, "raman_active": false, "kinetic_energy": "O 98%"}]}, "structure": {"cell": {"a": 5.812, "b": 6.328, "c": 8.557}, "sites": [["Ag", "4e", 0, 0.25, 0.6513], ["Co", "4c", 0.25, 0.25, 0.25], ["Pd", "4a", 0, 0, 0], ["O", "8h", 0, 0.0536, 0.2347], ["O", "8i", 0.2202, 0.25, 0.0252]], "relaxed_in": "r²SCAN+U (U = 2.3 eV on Co)", "starting_structure": "a calculated one from the Alexandria database"}, "ground_state": {"method": "r²SCAN+U", "program": "dft", "energy_above_hull_meV_per_atom": 37, "magnetic_order": "none"}, "notes_on_the_results": {"notes": ["The second strongest line, at 517 cm⁻¹, is 94% as strong as the strongest, so a small error could make them change places.", "The Born charges, as means over directions and each element's atoms, are 1.03 for Ag, 2.42 for Co, 3.15 for Pd and −1.65 for O. A line's dipole needn't follow from the mean Born charges, since their principal values run from 0.80 to 1.39 for Ag, from 0.98 to 4.75 for Co, from 0.87 to 6.84 for Pd and from −3.00 to −0.25 for O."]}, "run_times": {"this_property": ["r²SCAN+U DFPT Γ-point phonons, permittivity and Born charges with their ground state (14 atoms, 144 k-points, further k-points of its own for the field's response): 2.3 min on 16 vCPUs (Intel Xeon)."]}}